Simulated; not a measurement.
{"formula": "Ti3NiRu2", "space_group": "P4/mmm", "property": "optical response and colour of a metal", "method": {"name": "r²SCAN", "program": "dft", "known_error": "In our tests on 21 metals, its reflectance near 633 nm missed the measured one by 4 percentage points in the median, but by 19 to 28 in copper, TiN and AuAl₂, and in an earlier test by 38 in VN."}, "notes": ["The spectrum is that of independent particles, without local fields or spin–orbit coupling. The free electrons' damping isn't calculated, but taken as 0.1 eV. The transitions between bands are smeared by 0.1 eV, and their lifetimes, which would smooth peaks and dips, are left out.", "A reflectance is a flat surface's at normal incidence, and the colour is that of its mirror reflection in daylight. They and ε are means over polarisations. The film is free-standing and has that mean ε, and the sunlight is AM1.5G. The sphere is far smaller than the wavelength, and a value for a range is a mean over photon energy.", "These are the figures of the magnetic order that is given, and can change much with that order. The plasma energy and colour can be far off if the moments are false.", "The lowest plasmon is taken as the first energy at which ε₁ rises through zero with an ε₂ under 2, or under 5 if that zero is sharp. The strongest peak of energy loss can lie far higher. Over 8 eV ε₁ often grazes zero, so the plasmon can be many eV wide, and another zero could have counted. Its energy hasn't been tested against measurement.", "The remaining notes are on the crystal's structure and ground state.", "r²SCAN can give a metal moments that are too large, or that the real one lacks, and can choose the wrong order."], "values": {"unscreened_plasma_energy_of_free_electrons_eV": 3.11, "least_unscreened_plasma_energy_over_polarisations_eV": 2.84, "polarisation_of_plasmon_and_onset": "across c", "lowest_plasmon_eV": 13.22, "interband_onset_eV": null, "reflectance_percent": {"450 nm": 55, "550 nm": 53, "633 nm": 54, "650 nm": 54}, "permittivity_at_633_nm": {"ε1": 13, "ε2": 28}, "interband_ε2": {"0.5 eV": 62, "0.75 eV": 36, "1 eV": 25, "1.25 eV": 24, "1.5 eV": 24, "2 eV": 27, "3 eV": 31, "5 eV": 13}, "colour_CIELAB": {"L*": 78, "a*": 2, "b*": -1, "C*": 2}, "sunlight_absorbed_by_an_opaque_piece_percent": 45, "daylight_through_a_10_nm_film_percent": 16, "width_of_hyperbolic_range_eV": 0.0, "absorption_of_a_small_sphere_in_water_um2_per_um3": {"400 to 700 nm": 7.5, "700 to 1350 nm": 3.9}, "mean_interband_ε2_from_800_to_2500_nm": 31}, "structure": {"cell": {"a": 3.067, "c": 8.996}, "sites": [["Ti", "1a", 0, 0, 0], ["Ti", "2g", 0, 0, 0.3383], ["Ni", "1d", 0.5, 0.5, 0.5], ["Ru", "2h", 0.5, 0.5, 0.1711]], "relaxed_in": "r²SCAN", "starting_structure": "a calculated one from the Alexandria database"}, "ground_state": {"method": "r²SCAN", "program": "dft", "energy_above_hull_meV_per_atom": 28, "magnetic_order": "antiferromagnetic"}, "notes_on_the_results": {"notes": ["The free electrons' plasma energy is 3.11 eV (3.2 across c and 2.8 along c). The plasmon is given for light polarised across c, where the crystal conducts best. That polarisation's ε₁ first rises through zero at 0.85 eV, but with an ε₂ of 30 that is too damped to count as a plasmon. The lowest zero that is sharp, or has little loss, is the plasmon at 13.22 eV.", "Up to 8 eV, the mean ε₂ of the transitions between bands has a local peak of 31 at 3.0 eV. For light polarised across c, the ε₂ of the transitions between bands is already over 1 at 0.3 eV, the lowest energy that is looked at, so no onset is given. A clear window, in which it stays under 1 just above the plasmon, is looked for only where the plasmon lies under 5 eV.", "At 633 nm, depending on the polarisation, it reflects 55% across c and 52% along c, a contrast of 3 points.", "The absorption of a small sphere of it in water has no strong, clear peak between 0.5 and 5 eV, but rises to 33 μm² per μm³ by 5 eV. The sphere's plasmon needs ε₁ near −3.5 and a small ε₂.", "From 3.35 eV to 3.58 eV, ε₁ is negative for one polarisation and positive for another, and that is the widest of several such stretches. But to count as hyperbolic it has to be larger in size than ε₂ in both, and no such range is 0.05 eV wide. Within that stretch it comes nearest at 3.48 eV, where ε is −0.35 + 25i across c and 0.33 + 25i along c."]}, "run_times": {"this_property": ["r²SCAN single point with independent-particle optics (12 atoms, 512 k-points, 200 bands, k·p interpolation between the k-points, spin-polarised): 1.7 min on 16 vCPUs (AMD EPYC)."]}}